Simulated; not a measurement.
{"formula": "Nb2Sb2S7", "space_group": "Imm2", "property": "orbital make-up of the electronic states", "method": {"name": "r²SCAN+rVV10, with Löwdin's projections of the states", "program": "our DFT code", "known_error": "In our tests on 61 crystals, our DFT code and VASP agreed within 0.05 eV on a centre and 1 point on a share nine times in ten, but another choice of orbitals often changes a share by 10 to 60% of itself, and typically moves a centre by 0.1 eV, or by 0.3 for an early metal's d and 0.7 for a metal's p."}, "notes": ["Our DFT code projects the states on free atoms' orbitals, made orthogonal by Löwdin's method, and our own script averages over energy, so counts and shares are approximate.", "A shell's centre is the mean energy of the middle 80% of its filled states, over all its element's atoms, and its marks are the means around their 10% and 90% points. Its count includes its share of the bonds, so a formally empty shell has one too.", "Energies are from the valence-band top, and states are counted down to −17 eV. A shell may have gaps between its marks, so its centre is a mean and needn't be a level. Weight in a distant band can pull a mark far out, and the centre too.", "The shares of the highest filled and the lowest empty state are means over any states that are degenerate with them. Those within 0.3 eV can differ, since a flatter band nearby can outweigh that state.", "The rest of the states lies in shells that aren't named, such as most elements' outer s, or in no orbital, as between the atoms. Most metals' empty p shells aren't projected on, so their neighbours' counts and shares take in part of that weight.", "These states are calculated without spin–orbit coupling, which would split Sb 5p."], "caution": "The crystal's structure or ground state is in some doubt; see the notes after the results.", "values": {"filled_shells": {"Nb 4d": {"electrons_per_atom": 3.9, "centre_eV": null, "lower_mark_eV": null, "upper_mark_eV": -0.5}, "Sb 5s": {"electrons_per_atom": 1.8, "centre_eV": -9.11, "lower_mark_eV": -14.7, "upper_mark_eV": -3.2}, "Sb 5p": {"electrons_per_atom": 2.5, "centre_eV": null, "lower_mark_eV": null, "upper_mark_eV": -1.7}, "S 3p": {"electrons_per_atom": 4.4, "centre_eV": -3.62, "lower_mark_eV": -6.4, "upper_mark_eV": -1.6}}, "shares_within_0.3_eV_of_the_valence_band_top_percent": {"Nb 4d": 57, "S 3p": 27, "Sb 5p": 9, "the rest": 7}, "shares_within_0.3_eV_of_the_conduction_band_bottom_percent": {"Nb 4d": 62, "Sb 5p": 15, "S 3p": 15, "the rest": 8}, "shares_of_the_highest_filled_state_percent": {"Nb 4d": 65, "S 3p": 26, "Sb 5p": 3, "the rest": 5}, "shares_of_the_lowest_empty_state_percent": {"Sb 5p": 31, "Nb 4d": 31, "S 3p": 24, "Sb 5s": 1, "the rest": 13}}, "structure": {"cell": {"a": 3.491, "b": 13.279, "c": 12.044}, "sites": [["Nb", "2a", 0, 0, 0], ["Nb", "2b", 0, 0.5, 0.2544], ["Sb", "4d", 0, 0.201, 0.5267], ["S", "2a", 0, 0, 0.5938], ["S", "4d", 0, 0.1147, 0.8455], ["S", "4d", 0, 0.3078, 0.1728], ["S", "4d", 0, 0.39, 0.5839]], "relaxed_in": "r²SCAN+rVV10", "starting_structure": "a calculated one from the Alexandria database"}, "ground_state": {"method": "r²SCAN+rVV10", "program": "our DFT code", "energy_above_hull_meV_per_atom": 98, "magnetic_order": "none"}, "notes_on_the_results": {"notes": ["Part of Nb 4d lies far down, among the s bands, which pull its lower mark down to −9.8 eV, and can pull its centre too, which comes out at −3.56 eV, so neither is given as a value.", "Part of Sb 5p lies far down, among the s bands, which pull its lower mark down to −12.5 eV, and can pull its centre too, which comes out at −4.74 eV, so neither is given as a value.", "The remaining notes are on the crystal's structure and ground state.", "In r²SCAN+rVV10, a gap as narrow as this crystal's is often half the real one, or less."]}, "run_times": {"this_property": ["Our DFT code, r²SCAN+rVV10 single point with density of states (11 atoms, 9×9×9 k-mesh, 17×17×17 k-mesh for the density of states): 2.0 min on 16 vCPUs (AMD EPYC)."]}}